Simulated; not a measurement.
{"formula": "ScMnFe", "space_group": "Imma", "property": "relaxed structure and formation energy", "method": {"name": "r²SCAN", "program": "dft", "known_error": "On magnetic metals in our tests, it missed measured formation enthalpies by 0.08 eV per atom and volumes by 2% on average. Its competing phases and elements may have used any of our builds. Put on one zero, their energies agreed within 0.13 meV per atom in nine of ten, but about one magnetic run in fifty ended in another state."}, "notes": ["A learned potential took the relaxation's first steps, and DFT finished it. No distortion of lower symmetry was looked for, except any that an order of spins or orbitals brings, so the crystal may be unstable against one.", "The hull is built from a list of measured and predicted phases of these elements, in the same method. Most of those were relaxed by a learned potential and then loosely by DFT, which in a few left the potential's cell as it was.", "In our tests the cohesive energies of 22 transition metals missed by 0.4 eV per atom on average, and a compound carries its elements' errors in proportion.", "The states at the Fermi level are averaged over about 0.1 eV.", "Our list of phases has no other structure of this formula, so none was compared.", "r²SCAN puts the magnetic metals Cr, Fe and Co too low in energy beside many of their compounds, so one that has been made can seem unstable, most of all where that element is among its competing phases. In our tests, the formation energies of CoSb, Co₂P, Zr₂Co, HfCo₂, FeGe, FeSi and Cr₃Si lay about 0.1 to 0.2 eV per atom above measured ones, but those of Pt's alloys with Cr or Fe (CrPt₃, FePt, FePt₃ and Fe₃Pt) lay about as far below.", "r²SCAN can give a metal moments that are too large, or that the real one lacks, and can choose the wrong order.", "r²SCAN's large moments on Mn made several metals' volumes over 5% too large in our tests."], "caution": "Some of these results are doubtful; see the notes after them.", "structure": {"cell": {"a": 5.038, "b": 5.055, "c": 7.321}, "sites": [["Sc", "4e", 0, 0.25, 0.626], ["Mn", "4c", 0.25, 0.25, 0.25], ["Fe", "4a", 0, 0, 0]], "relaxed_in": "r²SCAN", "before_relaxation": {"source": "a calculated one from the Alexandria database", "space_group": "Imma", "cell": {"a": 4.784, "b": 4.96, "c": 7.051}, "sites": [["Sc", "4e", 0, 0.25, 0.6236], ["Mn", "4c", 0.25, 0.25, 0.25], ["Fe", "4a", 0, 0, 0]]}}, "values": {"formation_energy_eV_per_atom": -0.06, "energy_above_hull_meV_per_atom": 91, "cohesive_energy_eV_per_atom": 4.03, "band_gap_eV": 0.0, "states_at_fermi_level_per_eV_per_atom": 1.05, "unenhanced_sommerfeld_coefficient_mJ_per_K2_per_mol_of_atoms": 2.47, "density_g_per_cm3": 5.55, "volume_Å3_per_atom": 15.54, "magnetic_order": "antiferromagnetic", "kind_of_order_is_decided_in_this_method": true, "net_moment_μB_per_formula_unit": 0.0, "dimensions_of_bonding": 3, "is_polar": false, "nearest_neighbours_Å": {"Mn–Mn": 2.52, "Fe–Fe": 2.53, "Sc–Fe": 2.97}, "neighbours": {"Sc": "6 Fe (4 at 2.97 and 2 at 3.02 Å), 6 Mn (4 at 2.97 and 2 at 3.03 Å) and 4 Sc (2 at 3.11 and 2 at 3.13 Å)", "Mn": "2 Mn at 2.52 Å, 4 Fe at 2.56 Å and 6 Sc (4 at 2.97 and 2 at 3.03 Å) [icosahedron]", "Fe": "2 Fe at 2.53 Å, 4 Mn at 2.56 Å and 6 Sc (4 at 2.97 and 2 at 3.02 Å) [icosahedron]"}, "lowest_mixture_of_other_formulas": [{"formula": "ScFe2", "space_group": "Fd-3m", "share_of_atoms": 0.5, "formation_energy_eV_per_atom": -0.164, "structure_is_from": "the Materials Project"}, {"formula": "ScMn2", "space_group": "Fd-3m", "share_of_atoms": 0.5, "formation_energy_eV_per_atom": -0.138, "structure_is_by_analogy": true}], "energy_above_that_mixture_meV_per_atom": 91}, "notes_on_the_results": {"notes": ["The formation energy is relative to hcp Sc (ferromagnetic in r²SCAN, unlike the real metal; the moments lower that metal by about 40 meV per Sc atom), antiferromagnetic δ-Mn (lower in r²SCAN than its usual form) and ferromagnetic bcc Fe.", "In its magnetic order, a distortion shifts atoms by up to 0.08 Å, which is averaged out in the structure that is given."]}, "run_times": {"relaxation_and_ground_state": ["The learned potential PET-OMat, first guess at the structure, which DFT may not use (6 atoms): 11 s on 4 vCPUs (AMD EPYC).", "r²SCAN single point, 4 runs (6 atoms, spin-polarised): from 34 s (5×5×5 k-mesh) to 41 s (480 k-points, light settings) on 4 vCPUs (AMD EPYC), summing to 2.5 min.", "r²SCAN relaxation, 12 runs (spin-polarised): from 12 s (6 atoms, 432 k-points, 2 steps) to 92 s (12 atoms, 216 k-points, 7 steps) on 16 vCPUs, summing to 5.7 min.", "r²SCAN single point, 9 runs (6 atoms): from 9 s (8×8×8 k-mesh, light settings) to 31 s (10×10×10 k-mesh, spin-polarised) on 4 vCPUs (AMD EPYC), summing to 2.8 min.", "r²SCAN single point, 21 runs (spin-polarised): from 11 s (12 atoms, 256 k-points, light settings) to 24 s (12 atoms, 500 k-points) on 16 vCPUs (AMD EPYC), summing to 5.4 min.", "r²SCAN single point with band energies (12 atoms, 500 k-points, bands at 220 k-points, spin-polarised): 30 s on 16 vCPUs (AMD EPYC).", "Together these used 3.4 vCPU-hours."]}}